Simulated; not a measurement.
{"formula": "Y3MnCo8", "space_group": "R3m", "property": "magnetic moments under pressure", "method": {"name": "r²SCAN, from cells of slightly less and more volume with the shape and atoms relaxed, at 0 K", "program": "dft", "known_error": "In our tests of r²SCAN on three strongly magnetic metals, the net moment's fall with pressure was within 12% of the measured one in two of them, but three times too small in YFe₂, and in 29 crystals whose d ln m/d ln V was 1 or more, another meta-GGA found no magnetic order in half, and typically differed by a factor of two in the rest."}, "notes": ["The remaining notes are on the crystal's structure and ground state.", "r²SCAN puts the magnetic metals Cr, Fe and Co too low in energy beside many of their compounds, so one that has been made can seem unstable, most of all where that element is among its competing phases.", "r²SCAN can give a metal moments that are too large, or that the real one lacks, and can choose the wrong order."], "caution": "Some of these results are doubtful; see the notes after them.", "values": {"log_moment_slope_with_log_volume": 0.83, "hydrostatic_bulk_modulus_GPa": 119}, "structure": {"cell": {"a": 4.996, "c": 24.555}, "sites": [["Y", "3a", 0, 0, 0], ["Y", "3a", 0, 0, 0.1291], ["Y", "3a", 0, 0, 0.5088], ["Mn", "3a", 0, 0, 0.6289], ["Co", "3a", 0, 0, 0.3127], ["Co", "3a", 0, 0, 0.8167], ["Co", "9b", 0.1639, 0.8361, 0.9019], ["Co", "9b", 0.1689, 0.8311, 0.3966]], "relaxed_in": "r²SCAN", "starting_structure": "a calculated one from the Alexandria database"}, "ground_state": {"method": "r²SCAN", "program": "dft", "energy_above_hull_meV_per_atom": 52, "magnetic_order": "ferromagnetic"}, "notes_on_the_results": {"notes": ["With 2% less and more volume (steps of 0.02 in ln V), and the shape and atoms relaxed, in the same magnetic order, the pressure changes by +2.48 and −2.28 GPa, which is a bulk modulus of 119 GPa. Each 1% of volume changes a by 0.29% and c by 0.43%.", "The integral of the spin density's size, which is 1.73 μB per atom, changes by −1.70% when squeezed and by +1.61% when stretched, so d ln m/d ln V is 0.83. The net moment changes by −0.189 and +0.187 μB per formula unit.", "Its elastic constants didn't settle whether the structure is mechanically stable, and these results are for it with its symmetry kept."]}, "run_times": {"this_property": ["r²SCAN relaxation in a fixed cell, 7 runs (12 atoms, 500 k-points, spin-polarised): from 32 s (3 steps) to 62 s (4 steps) on 16 vCPUs, summing to 6.0 min."]}}